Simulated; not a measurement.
{"formula": "ZnGa2GeN4", "space_group": "I-42m", "property": "point defect", "of": {"defect": "N vacancy"}, "method": {"name": "HSE06 supercell at one k-point, with the atoms held where r²SCAN left them after a search in PBEsol, and corrected for its size", "program": "VASP 6.6.1, with our DFT code for the band gap and the permittivities, and pydefect 0.10.1 for the correction", "known_error": "Seven anion vacancies' levels were 0.5 eV from measured ones on average."}, "notes": ["Charges from +3 to −1 were calculated, in a supercell of 80 atoms whose images lie 10.0 Å apart. There, at one mean-value k-point, away from Γ, VASP relaxed 13 defect structures with PBEsol, and then, with r²SCAN, the best at each charge that the defect held. A relaxation stops, often at its first step in the second functional, once it is predicted to gain under 4 meV more in the first or 8 meV in the second, and that gain is counted. One that runs out of steps may have up to 50 meV left. The size correction (after Kumagai and Oba) uses a static permittivity of 9.9 to 10.1 by axis.", "The remaining notes are on the crystal's structure and ground state.", "The gap in r²SCAN is typically 20 to 30% too narrow, by our tests."], "caution": "Some of these results are doubtful; see the notes after them.", "structure": {"cell": {"a": 4.524, "c": 8.867}, "sites": [["Zn", "2a", 0, 0, 0], ["Ga", "4d", 0, 0.5, 0.25], ["Ge", "2b", 0, 0, 0.5], ["N", "8i", 0.234, 0.234, 0.3748]], "relaxed_in": "r²SCAN", "starting_structure": "a calculated one from the Alexandria database"}, "values": {"host_band_gap_eV": 2.99, "stable_charges": [3, 1, 0], "further_charges_may_be_stable": true, "transition_levels": [{"charges": "+3/+1", "above_valence_band_eV": 0.26, "below_conduction_band_eV": 2.73}, {"charges": "+1/0", "above_valence_band_eV": 2.73, "below_conduction_band_eV": 0.26}]}, "ground_state": {"method": "r²SCAN", "program": "our DFT code", "energy_above_hull_meV_per_atom": 6, "magnetic_order": "none"}, "notes_on_the_results": {"notes": ["VASP then ran HSE06 on five of the defect's structures and on the perfect cell, with the atoms held. Those are the states that were stable in r²SCAN or might become so, and the hybrid hasn't tested any other charge. The valence-band top is the perfect cell's highest level, moved by r²SCAN's step from its k-point to the true top, and the gap of 3.0 eV is HSE06's by our DFT code.", "As the Fermi level rises through the gap, the defect's charge goes from +3 to +1, then 0. (+3/+1) lies 0.26 eV above the valence-band top and 2.73 eV below the conduction-band bottom. It takes more than one electron at once, but there the charge +2 lies 0.04 eV higher, so near that a negative U isn't shown. (+1/0) lies 2.73 eV above the valence-band top and 0.26 eV below the conduction-band bottom. No negative state was found to be stable in the gap (though −1 misses by under 0.01 eV).", "Counting from the valence-band top, the study from r²SCAN's energies, in the same gap, has (+3/+2) at 0.22 eV; (+2/+1) at 0.30 eV; (+1/0) at 2.61 eV; (0/−1) at 2.96 eV.", "At a charge of +3, its nearest Ge (at first 1.86 Å away) moves about 0.35 Å outwards, its 2 nearest Ga (at first 1.95 Å away) move about 0.4 Å outwards, and its nearest Zn (at first 2.03 Å away) moves about 0.3 Å outwards. At a charge of +1, its nearest Ge (at first 1.86 Å away) moves about 0.1 Å inwards, its 2 nearest Ga (at first 1.95 Å away) move about 0.05 Å outwards, and its nearest Zn (at first 2.03 Å away) moves about 0.1 Å outwards. At a charge of 0, with one unpaired electron and 42% of the atoms' spin on one Ge and one Ga, its nearest Ge (at first 1.86 Å away) moves about 0.05 Å inwards, its 2 nearest Ga (at first 1.95 Å away) move about 0.1 Å inwards, and its nearest Zn (at first 2.03 Å away) moves by under 0.05 Å on average.", "That near the valence-band top, and at so high a charge, (+3/+1) may not lie in the gap at all, given the error of the correction for the cell's size.", "HSE06 often makes so wide a gap too narrow, by a few tenths of an eV or, in the widest, by over 2 eV, so levels may lie further from one edge or both than is given, and one just inside the true gap may be missed."]}, "run_times": {"this_property": ["Our DFT code, r²SCAN single point (8 atoms, 5×5×5 k-mesh): 7 s on 4 vCPUs (AMD EPYC).", "Our DFT code, HSE06 single point (8 atoms, 5×5×5 k-mesh): 13 s on 16 vCPUs (AMD EPYC).", "Our DFT code, r²SCAN single point with band energies (8 atoms, 245 k-points, bands at 4 k-points): 8 s on 4 vCPUs (AMD EPYC).", "Our DFT code, r²SCAN DFPT Γ-point phonons, permittivity and Born charges with their ground state (8 atoms, 147 k-points, further k-points of its own for the field's response): 83 s on 4 vCPUs (Intel Xeon Platinum 8488C).", "pydefect, finite-size charge corrections, 18 runs: 2 to 4 s each on 4 vCPUs, summing to 43 s.", "Its runs, timed or not, include those on the perfect crystal, and the semilocal search for the defect's structures."]}}